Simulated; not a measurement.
{"formula": "HfTa2Ir9", "space_group": "P4/mmm", "property": "electric field gradients and quadrupole couplings", "method": {"name": "r²SCAN", "program": "dft", "known_error": "These runs use's own PAW data, which differ from the ground state's."}, "notes": ["The gradients are for atoms at rest. Vzz is the tensor's principal value of largest size. A coupling is the size of eQVzz/h, for the isotope's tabulated quadrupole moment Q (Stone, IAEA, INDC(NDS)-0833, 2021). A site's number counts its element's sites in the structure's order.", "Spin–orbit coupling is left out, which can move the gradients at and beside Hf, Ta and Ir. In our tests it moved some heavy elements' by next to nothing, and Bi's in Bi₂Se₃ by over half."], "caution": "Some of these results are doubtful; see the notes after them.", "values": {"sites": {"Hf": {"Vzz_1e21_V_per_m2": 2.49, "asymmetry": 0.0, "isotope": "177Hf", "quadrupole_coupling_size_MHz": 203, "highest_NQR_line_MHz": 43.4}, "Ta": {"Vzz_1e21_V_per_m2": -0.92, "asymmetry": 0.0, "isotope": "181Ta", "quadrupole_coupling_size_MHz": 70.3, "highest_NQR_line_MHz": 15.1}, "Ir1": {"Vzz_1e21_V_per_m2": -3.81, "asymmetry": 0.0, "Vzz_axis": "along c", "isotope": "191Ir", "quadrupole_coupling_size_MHz": 75.2, "highest_NQR_line_MHz": 37.6}, "Ir2": {"Vzz_1e21_V_per_m2": -1.98, "asymmetry": 0.22, "Vzz_axis": "at right angles to c", "isotope": "191Ir", "quadrupole_coupling_size_MHz": 39.0, "highest_NQR_line_MHz": 19.7}, "Ir3": {"Vzz_1e21_V_per_m2": -2.03, "asymmetry": 0.0, "Vzz_axis": "along c", "isotope": "191Ir", "quadrupole_coupling_size_MHz": 40.1, "highest_NQR_line_MHz": 20.0}, "Ir4": {"Vzz_1e21_V_per_m2": -2.92, "asymmetry": 0.37, "Vzz_axis": "at right angles to c", "isotope": "191Ir", "quadrupole_coupling_size_MHz": 57.5, "highest_NQR_line_MHz": 29.4}}}, "structure": {"cell": {"a": 3.911, "c": 11.746}, "sites": [["Hf", "1a", 0, 0, 0], ["Ta", "2g", 0, 0, 0.3326], ["Ir", "1c", 0.5, 0.5, 0], ["Ir", "2e", 0, 0.5, 0.5], ["Ir", "2h", 0.5, 0.5, 0.3352], ["Ir", "4i", 0, 0.5, 0.1716]], "relaxed_in": "r²SCAN", "starting_structure": "a guess, made by putting other elements into another crystal's structure, and relaxing or resizing it with learned potentials"}, "ground_state": {"method": "r²SCAN", "program": "dft", "energy_above_hull_meV_per_atom": 0, "magnetic_order": "none"}, "notes_on_the_results": {"notes": ["At Ir2, a coarser mesh of k-points changes the gradient by 10%.", "At Ir4, a coarser mesh of k-points changes the gradient by 10%.", "By Löwdin's projections in the DFT code, Ir1's d orbitals hold 7.93 electrons, and dxy + dx²−y² − (dxz + dyz)/2 − dz² is +0.09, with z along the axis of Vzz; Ir3's d orbitals hold 7.89 electrons, and dxy + dx²−y² − (dxz + dyz)/2 − dz² is +0.02, with z along the axis of Vzz; Ir4's d orbitals hold 7.90 electrons, and dxy + dx²−y² − (dxz + dyz)/2 − dz² is +0.04, with z along the axis of Vzz. These counts move charge from anions to cations, so they compare only between sites with like neighbours, and to about 0.03 electron. A positive imbalance makes Vzz more positive, but uneven p orbitals, which aren't counted, often outweigh it.", "The gradient at Ir1, Ir2, Ir3 and Ir4 is less sure than the known error says.", "At Hf and Ta, a coarser mesh of k-points may change the gradient by up to a quarter, or by 0.04 × 10²¹ V/m² where it is small."]}, "run_times": {"this_property": ["r²SCAN single point with electric field gradients (12 atoms, 1,024 k-points): 43 s on 4 vCPUs (Intel Xeon).", "r²SCAN single point with electric field gradients on a coarser k-mesh as a check (12 atoms, 486 k-points): 36 s on 4 vCPUs (Intel Xeon).", "r²SCAN single point (12 atoms, 486 k-points): 32 s on 4 vCPUs (AMD EPYC).", "Together these used 7.4 vCPU-minutes."]}}